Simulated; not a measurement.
{"formula": "C15H14N2O6", "space_group": "P-1", "property": "electric field gradients and quadrupole couplings", "method": {"name": "r²SCAN+rVV10", "program": "dft", "known_error": "In our tests on 74 crystals, 83 quadrupole couplings of various elements lay typically 10% from the measured ones, and within 25% four times in five, though small ones can be far off."}, "notes": ["The gradients are for atoms at rest. Vzz is the tensor's principal value of largest size. A coupling is the size of eQVzz/h, for the isotope's tabulated quadrupole moment Q (Stone, IAEA, INDC(NDS)-0833, 2021). A site's number counts its element's sites in the structure's order.", "Our tests had no ²H, and no ¹⁴N in a molecule. Where water or a CH₃, NH₃ or NH₄ group turns, a measured coupling is an average, and can be far smaller.", "The remaining notes are on the crystal's structure and ground state.", "In a crystal of molecules, the gap in r²SCAN+rVV10 was typically 35 to 45% narrower than by G₀W₀ in our tests."], "caution": "Some of these results are doubtful; see the notes after them.", "structure": {"cell": {"a": 7.126, "b": 8.954, "c": 10.992, "alpha": 73.4, "beta": 80, "gamma": 74.29}, "sites": [["C", "2i", 0.0131, 0.2152, 0.3863], ["C", "2i", 0.0684, 0.7107, 0.5159], ["C", "2i", 0.0751, 0.881, 0.653], ["C", "2i", 0.2317, 0.8391, 0.0357], ["C", "2i", 0.2491, 0.7352, 0.4526], ["C", "2i", 0.2481, 0.6178, 0.2756], ["C", "2i", 0.2545, 0.9041, 0.5889], ["C", "2i", 0.2617, 0.4069, 0.8864], ["C", "2i", 0.3407, 0.8332, 0.4893], ["C", "2i", 0.3973, 0.2386, 0.9234], ["C", "2i", 0.4002, 0.5677, 0.1718], ["C", "2i", 0.4019, 0.471, 0.774], ["C", "2i", 0.4204, 0.7145, 0.0542], ["C", "2i", 0.4275, 0.187, 0.7976], ["C", "2i", 0.4529, 0.3444, 0.6955], ["H", "2i", -0.0071, 0.6367, 0.4904], ["H", "2i", 0.0042, 0.9374, 0.7292], ["H", "2i", 0.0053, 0.9071, 0.9453], ["H", "2i", 0.1221, 0.4074, 0.8582], ["H", "2i", 0.1527, 0.219, 0.7658], ["H", "2i", 0.2318, 0.4717, 0.9608], ["H", "2i", 0.3262, 0.9782, 0.6184], ["H", "2i", 0.345, 0.1528, 1.0052], ["H", "2i", 0.3571, 0.5942, 0.7187], ["H", "2i", 0.3655, 0.4717, 0.1443], ["H", "2i", 0.3626, 0.3722, 0.6176], ["H", "2i", 0.4431, 0.9104, 0.2073], ["H", "2i", 0.4576, 0.6696, 0.9686], ["H", "2i", 0.4811, 0.8522, 0.4408], ["O", "2i", 0.0723, 0.6241, 0.2845], ["O", "2i", 0.1264, 0.8164, 0.959], ["O", "2i", 0.1789, 0.9482, 0.0905], ["O", "2i", 0.2583, 0.2082, 0.2191], ["O", "2i", 0.2682, 0.1312, 0.7806], ["O", "2i", 0.3036, 0.2856, 0.379], ["N", "2i", 0.2045, 0.2383, 0.3236], ["N", "2i", 0.3411, 0.661, 0.3546]], "relaxed_in": "r²SCAN+rVV10", "starting_structure": "a measured one from the Crystallography Open Database"}, "values": {"sites": {"C1": {"Vzz_1e21_V_per_m2": -3.11, "asymmetry": 0.66}, "C2": {"Vzz_1e21_V_per_m2": 2.73, "asymmetry": 0.36}, "C3": {"Vzz_1e21_V_per_m2": 3.09, "asymmetry": 0.3}, "C4": {"Vzz_1e21_V_per_m2": 4.02, "asymmetry": 0.77}, "C5": {"Vzz_1e21_V_per_m2": -2.78, "asymmetry": 0.1}, "C6": {"Vzz_1e21_V_per_m2": 3.54, "asymmetry": 0.7}, "C7": {"Vzz_1e21_V_per_m2": 3.22, "asymmetry": 0.1}, "C8": {"Vzz_1e21_V_per_m2": -0.83, "asymmetry": 0.95}, "C9": {"Vzz_1e21_V_per_m2": 2.84, "asymmetry": 0.25}, "C10": {"Vzz_1e21_V_per_m2": -1.1, "asymmetry": 0.9}, "C11": {"Vzz_1e21_V_per_m2": -1.07, "asymmetry": 0.88}, "C12": {"Vzz_1e21_V_per_m2": -1.09, "asymmetry": 0.63}, "C13": {"Vzz_1e21_V_per_m2": -1.13, "asymmetry": 0.72}, "C14": {"Vzz_1e21_V_per_m2": 3.27, "asymmetry": 0.51}, "C15": {"Vzz_1e21_V_per_m2": 3.15, "asymmetry": 0.17}, "H1": {"Vzz_1e21_V_per_m2": 2.92, "asymmetry": 0.05, "isotope": "2H", "quadrupole_coupling_size_MHz": 0.202, "highest_NQR_line_MHz": 0.154}, "H2": {"Vzz_1e21_V_per_m2": 2.87, "asymmetry": 0.04, "isotope": "2H", "quadrupole_coupling_size_MHz": 0.198, "highest_NQR_line_MHz": 0.151}, "H3": {"Vzz_1e21_V_per_m2": 2.33, "asymmetry": 0.17, "isotope": "2H", "quadrupole_coupling_size_MHz": 0.161, "highest_NQR_line_MHz": 0.127}, "H4": {"Vzz_1e21_V_per_m2": 2.7, "asymmetry": 0.03, "isotope": "2H", "quadrupole_coupling_size_MHz": 0.187, "highest_NQR_line_MHz": 0.141}, "H5": {"Vzz_1e21_V_per_m2": 3.79, "asymmetry": 0.15, "isotope": "2H", "quadrupole_coupling_size_MHz": 0.262, "highest_NQR_line_MHz": 0.207}, "H6": {"Vzz_1e21_V_per_m2": 2.79, "asymmetry": 0.02, "isotope": "2H", "quadrupole_coupling_size_MHz": 0.193, "highest_NQR_line_MHz": 0.145}, "H7": {"Vzz_1e21_V_per_m2": 2.84, "asymmetry": 0.05, "isotope": "2H", "quadrupole_coupling_size_MHz": 0.197, "highest_NQR_line_MHz": 0.15}, "H8": {"Vzz_1e21_V_per_m2": 2.76, "asymmetry": 0.02, "isotope": "2H", "quadrupole_coupling_size_MHz": 0.19, "highest_NQR_line_MHz": 0.144}, "H9": {"Vzz_1e21_V_per_m2": 2.8, "asymmetry": 0.01, "isotope": "2H", "quadrupole_coupling_size_MHz": 0.194, "highest_NQR_line_MHz": 0.146}, "H10": {"Vzz_1e21_V_per_m2": 2.77, "asymmetry": 0.03, "isotope": "2H", "quadrupole_coupling_size_MHz": 0.191, "highest_NQR_line_MHz": 0.145}, "H11": {"Vzz_1e21_V_per_m2": 2.67, "asymmetry": 0.06, "isotope": "2H", "quadrupole_coupling_size_MHz": 0.184, "highest_NQR_line_MHz": 0.141}, "H12": {"Vzz_1e21_V_per_m2": 2.64, "asymmetry": 0.06, "isotope": "2H", "quadrupole_coupling_size_MHz": 0.182, "highest_NQR_line_MHz": 0.139}, "H13": {"Vzz_1e21_V_per_m2": 2.73, "asymmetry": 0.03, "isotope": "2H", "quadrupole_coupling_size_MHz": 0.189, "highest_NQR_line_MHz": 0.143}, "H14": {"Vzz_1e21_V_per_m2": 2.86, "asymmetry": 0.08, "isotope": "2H", "quadrupole_coupling_size_MHz": 0.198, "highest_NQR_line_MHz": 0.152}, "O1": {"Vzz_1e21_V_per_m2": -14.9, "asymmetry": 0.27, "isotope": "17O", "quadrupole_coupling_size_MHz": 9.22, "highest_NQR_line_MHz": 2.73}, "O2": {"Vzz_1e21_V_per_m2": 12.1, "asymmetry": 0.21, "isotope": "17O", "quadrupole_coupling_size_MHz": 7.5, "highest_NQR_line_MHz": 2.23}, "O3": {"Vzz_1e21_V_per_m2": -13.2, "asymmetry": 0.34, "isotope": "17O", "quadrupole_coupling_size_MHz": 8.15, "highest_NQR_line_MHz": 2.39}, "O4": {"Vzz_1e21_V_per_m2": -22.5, "asymmetry": 0.63, "isotope": "17O", "quadrupole_coupling_size_MHz": 13.9, "highest_NQR_line_MHz": 3.91}, "O5": {"Vzz_1e21_V_per_m2": -16.4, "asymmetry": 0.99, "isotope": "17O", "quadrupole_coupling_size_MHz": 10.2, "highest_NQR_line_MHz": 2.7}, "O6": {"Vzz_1e21_V_per_m2": -22.2, "asymmetry": 0.66, "isotope": "17O", "quadrupole_coupling_size_MHz": 13.7, "highest_NQR_line_MHz": 3.85}, "N1": {"Vzz_1e21_V_per_m2": -2.59, "asymmetry": 0.09, "Vzz_axis": "at 61° to its shortest bond (to O)", "isotope": "14N", "quadrupole_coupling_size_MHz": 1.28, "highest_NQR_line_MHz": 0.988}, "N2": {"Vzz_1e21_V_per_m2": -7.5, "asymmetry": 0.17, "Vzz_axis": "at 86° to its shortest bond (to C)", "isotope": "14N", "quadrupole_coupling_size_MHz": 3.71, "highest_NQR_line_MHz": 2.94}}}, "ground_state": {"method": "r²SCAN+rVV10", "program": "dft", "energy_above_hull_meV_per_atom": 288, "magnetic_order": "none"}, "notes_on_the_results": {"notes": ["By Löwdin's projections, N1's p orbital along the axis of Vzz holds 1.13 electrons, and the two across it 1.06 each on average; N2's p orbital along the axis of Vzz holds 1.55 electrons, and the two across it 1.19 each on average. These counts move charge from anions to cations, so they compare only between sites with like neighbours, and to about 0.03 electron. In our tests such counts followed large changes of a gradient, but not always those of about 10%.", "Where the asymmetry is near 1, Vzz's sign and axis say little."]}, "run_times": {"this_property": ["r²SCAN+rVV10 single point with electric field gradients (74 atoms, 72 k-points): 49 s on 16 vCPUs (Intel Xeon).", "r²SCAN+rVV10 single point (74 atoms, 72 k-points): 78 s on 16 vCPUs (Intel Xeon).", "Together these used 34 vCPU-minutes."]}}